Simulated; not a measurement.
{"stack_from_the_bottom_up": "Nb(110) | Mo(110)", "subject": "The electrical resistance and the adhesion of a clean, sharp join of two conductors, as at the floor of a via in a chip's wiring.", "series": ["Sharp joins with Nb(110) (what changes is the other conductor, and with it the match of the lattices)", "Sharp joins with Mo(110) (what changes is the other conductor, and with it the match of the lattices)"], "method": {"structure": "Plane-wave PAW r²SCAN in our DFT code, at 0 K, with a smooth cutoff centred on 450 eV and no spin–orbit coupling. The slab has 40 atoms and 29 Å², with vacuum beyond it and a dipole correction. Its crystals share one plane lattice, at which each bulk was relaxed along the normal. Each lead's outer planes keep that bulk's spacing, and the upper ones move as one block. The rest was relaxed with 26 k-points in the plane and 0.2 eV of Gaussian smearing, without spin.", "search": "The learned potentials PET-MAD-XS and PET-MAD proposed forms, in 360 relaxations and short anneals. Those varied each crystal's translation and twin, and the number of each lead's atoms at its face (by whole formula units), which come from or go to its bulk. 2 of 2 independent searches ended within 0.01 J/m² of PET-MAD's lowest. r²SCAN relaxed 1 form, and the lowest that kept both leads' crystals whole is given. The faces, their terminations and orientation, and the repeat were chosen, and not searched. The interfaces were kept sharp, so mixing and reaction weren't tried.", "resistance": "Landauer transmission at zero bias between two semi-infinite perfect crystals, from plane-wave PAW DFT in our DFT code, in r²SCAN, PBEsol and LAK (the meta-GGA of Lebeda, Aschebrock and Kümmel), all on one structure. The junction's potential comes from a slab of 76 atoms, with about 15 Å or more of each crystal, k-points that span 38 Å or more, a Gaussian smearing of 0.1 eV and no search for lower electronic states. Each crystal's potential comes from a bulk run of its own. The plane waves fade out smoothly around 450 eV in r²SCAN, 300 eV in PBEsol and 570 eV in LAK. The conductance per area, G, is averaged over the electrons' energies at 300 K, with the atoms at rest, and is summed over 164 inequivalent k-points in r²SCAN, on a fixed mesh of 18×18. With G₁ and G₂ the perfect crystals' ballistic conductances, the specific resistance is 1/G − (1/G₁ + 1/G₂)/2, a formula that takes the arriving electrons' directions to be randomised. 1 fΩ m² is 10⁻¹⁵ Ω m².", "adhesion": "The work of adhesion parts two materials. A bare lead is left with a perfect, pure face, for which any atoms come from or go to its bulk. Each half keeps the stack's plane lattice, and was shaken and relaxed by r²SCAN, with no search for reconstructions. The energies are single points with 54 k-points and 0.15 eV of smearing, extrapolated to none, each with a search for lower electronic states, which tries other magnetic orders in r²SCAN only. PBEsol and RPBE use r²SCAN's structures, scaled evenly to their own mean volume of the two leads."}, "checks_and_errors": {"resistance": "This method missed its lab check. On sharp joins of 27 pairs of elemental metals, the main method differed from the resistances measured in cold, mostly sputtered multilayers by a factor of 1.8 on average, with 16 too high, and several off by over threefold. A magnet counted by a quarter of the sum of its two spins' resistances. Without the 4 pairs that mix most in those samples the mean factor was 1.6. Where two pairs' measurements differ by over 75%, it ordered them rightly 83% of the time. Through a layer of h-BN it was many orders of magnitude under the one measurement, whose transferred sheet may not have been in clean contact. We found no usable measurement for a conducting liner, a residue or a compound's join. As a second code, SIESTA with TBtrans repeated 88 of our smaller junctions in PBEsol, on the same structures and by the same formula. Of those, 53 had a liner or residue, and 81 were drawn at random. It gave no result on 2 more. It hadn't finished 2 more. Our DFT code's whole resistance differed from SIESTA's by a median 1.9%, and by at most 17%.", "adhesion": "Works of adhesion missed our lab check, on 12 similar pairs, nearly all with Cu. Clean cells at 0 K differed from the measurements, most of which were made hot, by 99% of their size on average (10 too high).", "our_tests_of_these_stacks": "In 12 stacks, longer leads with refined k-points moved the resistance by under 4%, but by 9% through graphene. In eight, denser k-points moved the work by under 1%. Relaxing 4 Å more of each lead moved the work by up to 3%, and the resistance by up to 4% in six joins and by 5, 9 and 21% through three crystalline films. In 12 joins drawn at random, a search of twice the effort from another seed found a form over 0.01 J/m² lower once, by 0.02 J/m². Another orientation can change both values far more.", "limits": "A real join is often rough, mixed or contaminated. A small repeat has no widely spaced misfit dislocations, and fixes the crystals' orientation and strain."}, "layers_in_r²SCAN": {"lower Nb": {"crystal": "bcc", "surface_cells": 4, "principal_strains_in_the_plane_percent": [-2.3, -2.3], "strain_along_the_normal_percent": 3.7}, "upper Mo": {"crystal": "bcc", "surface_cells": 4, "principal_strains_in_the_plane_percent": [2.4, 2.4], "strain_along_the_normal_percent": -2.1, "least_angle_between_its_closest_rows_and_those_of_the_crystal_below_deg": 0}, "atoms_added_to_the_lower_and_the_upper_lead's_perfect_face": [0, 0]}, "resistance": {"by_method": {"r²SCAN": {"specific_resistance_fOhm_m2": 0.825, "conductance_per_fOhm_m2": 0.6445, "perfect_crystal's_ballistic_conductance_per_fOhm_m2": {"lower Nb": 1.8, "upper Mo": 1.11}, "percent_of_channels_reflected": {"lower Nb": 64.2, "upper Mo": 42.1}, "percent_that_must_reflect_for_want_of_a_channel_at_the_same_wavevector_of_this_cell": {"lower Nb": 40.0, "upper Mo": 3.0}, "change_in_the_resistance_on_every_other_k_point_percent": -2.2}, "PBEsol": {"specific_resistance_fOhm_m2": 0.79, "conductance_per_fOhm_m2": 0.6678, "perfect_crystal's_ballistic_conductance_per_fOhm_m2": {"lower Nb": 1.81, "upper Mo": 1.16}, "percent_of_channels_reflected": {"lower Nb": 63.1, "upper Mo": 42.3}, "percent_that_must_reflect_for_want_of_a_channel_at_the_same_wavevector_of_this_cell": {"lower Nb": 38.0, "upper Mo": 3.0}, "change_in_the_resistance_on_every_other_k_point_percent": -3.9}, "LAK": {"specific_resistance_fOhm_m2": 0.865, "conductance_per_fOhm_m2": 0.6215, "perfect_crystal's_ballistic_conductance_per_fOhm_m2": {"lower Nb": 1.78, "upper Mo": 1.08}, "percent_of_channels_reflected": {"lower Nb": 65.0, "upper Mo": 42.5}, "percent_that_must_reflect_for_want_of_a_channel_at_the_same_wavevector_of_this_cell": {"lower Nb": 42.0, "upper Mo": 4.0}, "change_in_the_resistance_on_every_other_k_point_percent": -0.9}}, "range_across_methods_as_percent_of_their_mean": 9.1, "what_it_adds_to_a_via_of_10_by_10_nm_in_r²SCAN_ohm": 8.25, "specific_resistance_if_the_join_scattered_every_electron_at_random_from_r²SCAN's_leads_fOhm_m2": 0.727}, "adhesion": {"lower Nb | upper Mo": {"work_of_adhesion_J_m2": {"r²SCAN": 5.58, "PBEsol": 5.79, "RPBE": 4.89}, "work_functions_of_the_parted_faces_in_r²SCAN_eV": {"lower half": 4.67, "upper half": 4.42}}}, "with_copper_for_comparison": {"Nb(110) | Cu(111)": {"specific_resistance_fOhm_m2": {"r²SCAN": 0.722, "PBEsol": 0.687, "LAK": 0.766}, "work_of_adhesion_J_m2": {"r²SCAN": 3.29, "PBEsol": 3.45, "RPBE": 2.6}}, "Cu(111) | Mo(110)": {"specific_resistance_fOhm_m2": {"r²SCAN": 1.46, "PBEsol": 1.39, "LAK": 1.53}, "work_of_adhesion_J_m2": {"r²SCAN": 3.58, "PBEsol": 3.82, "RPBE": 2.85}}}, "bonds_and_charges_in_r²SCAN": {"lower Nb | upper Mo": {"spacing_of_the_two_first_layers_A": 2.26, "their_ranges_of_heights_A": [0.0, 0.0], "pairs_of_the_two_materials": {"Nb-Mo": {"shortest_A": 2.78, "within_3.48_A": {"per_nm2": 54.3, "mean_A": 2.99}}}, "atoms_at_the_interface": {"lower Nb": {"Nb": {"atoms": 4, "mean_bader_charge_e": 0.2}}, "upper Mo": {"Mo": {"atoms": 4, "mean_bader_charge_e": -0.19}}}}, "the leads' deeper relaxed planes": {"lower Nb": {"Nb": {"atoms": 8, "mean_bader_charge_e": -0.01}}, "upper Mo": {"Mo": {"atoms": 8, "mean_bader_charge_e": 0.01}}}, "net_bader_charge_e_per_nm2": {"lower Nb": 2.5, "upper Mo": -2.5}}, "structure": {"about": "The relaxed slab. Its first 8 atoms and its next 8 are perfect crystal, which the lower and the upper lead continue.", "cell_A": [[5.5894, 0.0, 0.0], [-1.8631, 5.2698, 0.0], [0.0, 0.0, 34.0]], "atoms_A": [["Nb", 0.0, 0.0, 8.921], ["Nb", -0.932, 2.635, 8.921], ["Nb", 2.795, 0.0, 8.921], ["Nb", 1.863, 2.635, 8.921], ["Nb", 0.932, 1.317, 6.5], ["Nb", 0.0, 3.952, 6.5], ["Nb", 3.726, 1.317, 6.5], ["Nb", 2.795, 3.952, 6.5], ["Mo", 0.002, 3.953, 24.973], ["Mo", 0.933, 1.318, 24.973], ["Mo", 2.796, 3.953, 24.973], ["Mo", 3.728, 1.318, 24.973], ["Mo", -0.93, 2.635, 27.153], ["Mo", 0.002, 0.0, 27.153], ["Mo", 1.865, 2.635, 27.153], ["Mo", 2.796, 0.0, 27.153], ["Nb", 0.933, 1.318, 16.187], ["Nb", 0.001, 3.953, 16.187], ["Nb", 3.727, 1.318, 16.187], ["Nb", 2.796, 3.953, 16.187], ["Nb", 1.864, 2.635, 13.762], ["Nb", 2.795, 0.001, 13.762], ["Nb", -0.931, 2.635, 13.762], ["Nb", 0.001, 0.001, 13.762], ["Nb", 2.795, 3.953, 11.334], ["Nb", 3.727, 1.318, 11.334], ["Nb", 0.0, 3.953, 11.334], ["Nb", 0.932, 1.318, 11.334], ["Mo", -0.931, 2.636, 18.445], ["Mo", 0.0, 0.001, 18.445], ["Mo", 1.864, 2.636, 18.445], ["Mo", 2.795, 0.001, 18.445], ["Mo", 3.727, 1.318, 20.599], ["Mo", 2.796, 3.953, 20.6], ["Mo", 0.933, 1.318, 20.6], ["Mo", 0.001, 3.953, 20.6], ["Mo", 2.796, 0.001, 22.785], ["Mo", 1.864, 2.636, 22.785], ["Mo", 0.001, 0.001, 22.785], ["Mo", -0.93, 2.635, 22.785]]}, "run_times": ["r²SCAN relaxation of a bulk crystal, in our DFT code, 2 runs (1 atoms): 4 to 6 s each on 8 vCPUs (AMD EPYC).", "r²SCAN relaxation of the bulk crystals on their common plane lattice, in our DFT code (1 atoms): 24 s on 16 vCPUs (AMD EPYC).", "search for the stack's forms with the learned potentials PET-MAD-XS and PET-MAD, 2 runs (40 atoms): 115 to 145 s each on 16 vCPUs (AMD EPYC, Intel Xeon).", "r²SCAN relaxation of the stack, in our DFT code (40 atoms): 147 s on 16 vCPUs (AMD EPYC).", "r²SCAN single point, in our DFT code, 3 runs (20 to 40 atoms): 176 to 1,169 s each on 16 vCPUs (AMD EPYC, Intel Xeon).", "r²SCAN relaxation of one of the parted halves, in our DFT code, 2 runs (20 atoms): 20 to 42 s each on 16 vCPUs (AMD EPYC).", "PBEsol relaxation of a bulk crystal, in our DFT code, 2 runs (1 atoms): 5 to 6 s each on 8 vCPUs (AMD EPYC).", "PBEsol single point, in our DFT code, 3 runs (20 to 40 atoms): 132 to 272 s each on 16 vCPUs (AMD EPYC, Intel Xeon).", "RPBE relaxation of a bulk crystal, in our DFT code, 2 runs (1 atoms): 5 to 6 s each on 8 vCPUs (AMD EPYC).", "RPBE single point, in our DFT code, 3 runs (20 to 40 atoms): 131 to 215 s each on 16 vCPUs (AMD EPYC, Intel Xeon).", "r²SCAN transmission in our DFT code (76 atoms): 38 s on one H100.", "PBEsol transmission in our DFT code (76 atoms): 31 s on one H100.", "LAK transmission in our DFT code (76 atoms): 51 s on one H100."]}